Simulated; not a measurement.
{"formula": "Sc4Zn3Ga", "space_group": "R-3m", "property": "orbital make-up of the electronic states", "method": {"name": "r²SCAN, with Löwdin's projections of the states", "program": "our DFT code", "known_error": "In our tests on 61 crystals, our DFT code and VASP agreed within 0.05 eV on a centre and 1 point on a share nine times in ten, but another choice of orbitals often changes a share by 10 to 60% of itself, and typically moves a centre by 0.1 eV, or by 0.3 for an early metal's d and 0.7 for a metal's p."}, "notes": ["Our DFT code projects the states on free atoms' orbitals, made orthogonal by Löwdin's method, and our own script averages over energy, so counts and shares are approximate.", "A shell's centre is the mean energy of the middle 80% of its filled states, over all its element's atoms, and its marks are the means around their 10% and 90% points. Its count includes its share of the bonds, so a formally empty shell has one too.", "In our tests against measurement (in arXiv:1505.05245 and arXiv:2007.11150), r²SCAN put the d states of Zn and Cd 1.6 to 3.2 eV too high.", "Energies are from the Fermi level, and states are counted down to −17 eV. A shell may have gaps between its marks, so its centre is a mean and needn't be a level. Weight in a distant band can pull a mark far out, and the centre too.", "Densities of states are of both spins, and are converged to about 5%, except beside narrow peaks and in dips. Those at the Fermi level are averaged over about 0.1 eV, so beside a steep edge they take in its tail.", "The rest of the states lies in shells that aren't named, such as most elements' outer s, or in no orbital, as between the atoms. Most metals' empty p shells aren't projected on, so their neighbours' counts and shares take in part of that weight.", "The d shell of Sc is wide enough to take in part of the neighbours' states, so its weight in the filled states and at the Fermi level can be too high."], "values": {"filled_shells": {"Sc 3d": {"electrons_per_atom": 2.1, "centre_eV": -1.65, "lower_mark_eV": -5.0, "upper_mark_eV": -0.2}, "Zn 3d": {"electrons_per_atom": 9.9, "centre_eV": -7.31, "lower_mark_eV": -7.4, "upper_mark_eV": -7.1}, "Ga 4s": {"electrons_per_atom": 1.3, "centre_eV": -6.6, "lower_mark_eV": -8.0, "upper_mark_eV": -4.0}, "Ga 4p": {"electrons_per_atom": 3.0, "centre_eV": -2.27, "lower_mark_eV": -5.1, "upper_mark_eV": -0.8}}, "states_at_the_fermi_level_per_eV_per_atom": 0.75, "mean_states_per_eV_per_atom_in_ranges_from_the_fermi_level": {"−1.5 to 0 eV": 0.59, "−0.3 to 0 eV": 0.64, "0 to 0.3 eV": 0.73, "0 to 1.5 eV": 0.82}, "shares_at_the_fermi_level_percent": {"Sc 3d": 83, "Ga 4p": 3, "Zn 3d": 1, "the rest": 13}, "states_at_the_fermi_level_per_eV_per_atom_of_its_element": {"Sc 3d": 1.24, "Zn 3d": 0.022, "Ga 4s": 0.008, "Ga 4p": 0.16}}, "structure": {"cell": {"a": 4.71, "c": 23.101}, "sites": [["Sc", "6c", 0, 0, 0.1248], ["Sc", "6c", 0, 0, 0.3749], ["Zn", "3a", 0, 0, 0], ["Zn", "6c", 0, 0, 0.2521], ["Ga", "3b", 0, 0, 0.5]], "relaxed_in": "r²SCAN", "starting_structure": "a calculated one from the Alexandria database"}, "ground_state": {"method": "r²SCAN", "program": "our DFT code", "energy_above_hull_meV_per_atom": 0, "magnetic_order": "none"}, "notes_on_the_results": {"notes": ["Within 1.5 eV of the Fermi level the density of states, per eV and atom and averaged over about 0.1 eV, is highest (1.31) at +1.20 eV. Within 1.5 eV of the Fermi level it is lowest (0.30) at +0.65 eV."]}, "run_times": {"this_property": ["Our DFT code, r²SCAN single point with density of states (8 atoms, 9×9×9 k-mesh, 16×16×16 k-mesh for the density of states): 21 s on 16 vCPUs (AMD EPYC)."]}}